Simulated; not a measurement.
{"formula": "Sr3CrSn2O9", "space_group": "C2/m", "property": "relaxed structure and formation energy", "method": {"name": "r²SCAN+U (U = 1 eV on Cr)", "program": "dft", "known_error": "On oxides and halides with a U in our tests, it missed measured formation enthalpies by 0.03 eV per atom and volumes by 1% on average. Its competing phases and elements may have used any of our builds. Put on one zero, their energies agreed within 0.13 meV per atom in nine of ten, but about one magnetic run in fifty ended in another state."}, "notes": ["The values with spin–orbit coupling rest on a further run, with no atom moved and the spins started along c. All the others leave it out.", "The hull is built from a list of measured and predicted phases of these elements, in the same method. Most of those were relaxed by a learned potential and then loosely by DFT, which in a few left the potential's cell as it was.", "The energies of the metals with a U, and of O₂, F₂ and Cl₂, each have a shift that is fitted to measured formation enthalpies.", "A label such as Sr1 counts that element's sites, in the structure's order.", "The formation energy is relative to fcc Sr (ferromagnetic in r²SCAN, unlike the real metal; the moments lower that metal by about 8 meV per Sr atom), Cr's fitted energy, grey Sn and O₂'s fitted energy.", "Its gap is called direct or indirect in the zone of the magnetic cell, which is twice as large as the crystal's primitive cell and folds its bands.", "r²SCAN+U can choose the wrong magnetic order, or give one to a crystal that really has none.", "With a U, an order of the d orbitals can distort a crystal far more than it really does."], "caution": "Some of these results are doubtful; see the notes after them.", "structure": {"cell": {"a": 9.8, "b": 5.604, "c": 6.901, "beta": 90.45}, "sites": [["Sr", "2a", 0, 0, 0], ["Sr", "4i", 0.3328, 0, 0.6644], ["Cr", "2c", 0, 0, 0.5], ["Sn", "4i", 0.3351, 0, 0.1737], ["O", "2b", 0, 0.5, 0], ["O", "4e", 0.25, 0.25, 0], ["O", "4i", 0.174, 0, 0.3551], ["O", "8j", 0.0699, 0.2394, 0.6663]], "relaxed_in": "r²SCAN+U (U = 1 eV on Cr)", "before_relaxation": {"source": "a calculated one from the Alexandria database", "space_group": "P-3m1", "cell": {"a": 5.703, "c": 6.998}, "sites": [["Sr", "1a", 0, 0, 0], ["Sr", "2d", "1/3", "2/3", 0.3366], ["Cr", "1b", 0, 0, 0.5], ["Sn", "2d", "1/3", "2/3", 0.827], ["O", "3e", 0.5, 0, 0], ["O", "6i", 0.1612, 0.8388, 0.6604]]}}, "values": {"formation_energy_eV_per_atom": -2.549, "energy_above_hull_meV_per_atom": 53, "band_gap_eV": 0.83, "gap_is_direct": false, "least_direct_gap_eV": 0.86, "density_g_per_cm3": 6.1, "volume_Å3_per_atom": 12.63, "magnetic_order": "antiferromagnetic", "kind_of_order_is_decided_in_this_method": true, "net_moment_μB_per_formula_unit": 0.0, "formation_energy_with_spin_orbit_eV_per_atom": -2.546, "band_gap_with_spin_orbit_eV": 0.83, "dimensions_of_bonding": 3, "is_polar": false, "nearest_neighbours_Å": {"Cr–O": 1.89, "Sn–O": 2.02, "Sr–O": 2.63}, "neighbours": {"Sr1 and Sr2": "12 O at 2.63 to 2.97 Å [SrO₁₂ cuboctahedron]", "Cr": "6 O (4 at 1.89 and 2 at 1.98 Å) [CrO₆ octahedron]", "Sn": "6 O (4 at 2.02 and 2 at 2.05 Å) [SnO₆ octahedron]", "O1 and O2": "2 Sn at 2.02 Å (180° apart) and 4 Sr at 2.80 to 2.83 Å", "O3 and O4": "1 Cr at 1.89 to 1.98 Å, 1 Sn at 2.02 to 2.05 Å (Cr–O–Sn 172 to 173°) and 4 Sr at 2.63 to 2.97 Å"}, "shortest_distances_of_other_pairs_Å": {"Sr–Sn": 3.39, "Sr–Cr": 3.44, "Cr–Sn": 3.93, "Sr–Sr": 3.95}, "lowest_mixture_of_other_formulas": [{"formula": "SrSnO3", "space_group": "Pnma", "share_of_atoms": 0.667, "formation_energy_eV_per_atom": -2.571, "structure_is_from": "the Materials Project"}, {"formula": "Sr3Cr2O8", "space_group": "C2", "share_of_atoms": 0.217, "formation_energy_eV_per_atom": -2.668, "structure_is_from": "the Materials Project"}, {"formula": "SrCr2O4", "space_group": "Pmmn", "share_of_atoms": 0.117, "formation_energy_eV_per_atom": -2.66, "structure_is_from": "the Materials Project"}], "energy_above_that_mixture_meV_per_atom": 53}, "notes_on_the_results": {"notes": ["A learned potential took the relaxation's first steps, and DFT finished it. Its relaxation looked for no distortion of lower symmetry, except any that an order of spins or orbitals brings. A separate calculation of its harmonic phonons, in the same method, gave an imaginary mode. That may mean that the crystal would distort at 0 K, but in a metal or a magnet it can also be only an error of that calculation. These values are for the structure as given.", "The crystal's relaxation began in space group P-3m1 with 15 atoms in the primitive cell, and didn't keep that symmetry.", "Through its 12 O, Sr1 shares faces with 6 Sr, 2 Cr and 6 Sn, and corners with 12 Sr. Through its 12 O, Sr2 shares faces with 6 Sr, 3 Cr and 5 Sn, and corners with 12 Sr. Through its 6 O, Cr shares faces with 8 Sr, and corners with 6 Sn. Through its 6 O, Sn shares faces with 8 Sr, and corners with 3 Cr and 3 Sn (Sn–O–Sn 180°).", "Another structure of this formula, one from Alexandria in space group P-3m1, lies 3 meV per atom above the crystal, which counts as a tie, and has nearly the same volume.", "Occupations of the d shells' natural orbitals, out of 1 for each spin, with U = 1 eV on Cr: Cr, majority 0.98 × 2, 0.42, 0.34 × 2 and minority 0.33, 0.30, 0.22, 0.16 × 2.", "The electrons with a U may settle in several states, and this is the lowest that a search found in this cell. The orbitals with a U have less symmetry than the starting structure, and the atoms were free to follow.", "In our tests on oxides of tetravalent or pentavalent Cr, so narrow a gap in r²SCAN with a U was typically a quarter of HSE06's. So it may be several times too narrow, though the only one that we could set against measurement was too wide."]}, "run_times": {"relaxation_and_ground_state": ["The learned potential PET-OMat, first guess at the structure, which DFT may not use (15 atoms): 11 s on 4 vCPUs (Intel Xeon).", "r²SCAN+U single point (15 atoms, 4×4×4 k-mesh, spin-polarised): 23 s on 4 vCPUs (Intel Xeon).", "r²SCAN+U search for the lowest filling of the orbitals, 3 runs (spin-polarised, light settings): from 34 s (30 atoms, 8 k-points) to 96 s (15 atoms, 18 k-points) on 4 vCPUs (Intel Xeon), summing to 3.4 min.", "r²SCAN+U single point, 11 runs: from 15 s (15 atoms, 48 k-points, spin-polarised) to 36 s (15 atoms, 90 k-points, spin-polarised, light settings) on 4 vCPUs, summing to 4.1 min.", "r²SCAN+U single point, 11 runs (spin-polarised): from 11 s (15 atoms, 100 k-points, light settings) to 33 s (30 atoms, 120 k-points) on 16 vCPUs, summing to 3.5 min.", "r²SCAN+U relaxation, 4 runs (15 atoms, spin-polarised): from 17 s (96 k-points, 7 steps) to 44 s (5×5×5 k-mesh, 12 steps) on 16 vCPUs (Intel Xeon), summing to 1.9 min.", "r²SCAN+U single point with band energies, 4 runs (30 atoms, spin-polarised): from 18 s (36 k-points, bands at 12 k-points) to 51 s (120 k-points, bands at 117 k-points) on 16 vCPUs, summing to 2.3 min.", "r²SCAN+U+SOC single point with band energies (30 atoms, 36 k-points, bands at 12 k-points): 4.2 min on 16 vCPUs (Intel Xeon).", "Together these used 3.7 vCPU-hours."]}}